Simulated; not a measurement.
{"formula": "Y4Pd3Si", "space_group": "Pmm2", "property": "surface energy and work function", "of": {"face": "(0 0 1)", "terminations": ["Y, with Si at 0.64 Å beneath it as cut", "Y, with Pd at 0.60 Å, Pd at 2.41 Å, Y at 3.01 Å, Y at 5.37 Å and Pd at 6.05 Å beneath it as cut"]}, "method": {"name": "r²SCAN on a slab", "program": "dft", "known_error": "In our r²SCAN tests, work functions were 0.2 eV too low on average and up to 0.7 (37 faces of 16 crystals), and five elements' mean surface energies within 21% of measurement; compounds' are untested."}, "notes": ["The surface stress is rough: in our test on one face of a metal, it went from 0.8 to 1.9 N/m with the mesh and the thickness.", "The cut breaks 23.7 Y–Y (3.75 Å), 5.9 Y–Pd (2.97 Å) and 5.9 Y–Si (3.01 Å) bonds per nm², for the two new faces together.", "The slab's two sides differ, so its energy and stress are their means, and any pair of numbers is in the order of the terminations.", "The slab is bare and stoichiometric. A learned potential (PET-OMat) chose its cut and starting positions, from which r²SCAN relaxed it, with its middle held. A reconstruction may have been missed, and no other thickness was tried."], "structure": {"cell": {"a": 3.937, "b": 4.28, "c": 10.692}, "sites": [["Y", "1a", 0, 0, 0], ["Y", "1b", 0, 0.5, 0.2764], ["Y", "1c", 0.5, 0, 0.4973], ["Y", "1d", 0.5, 0.5, 0.7787], ["Pd", "1a", 0, 0, 0.7223], ["Pd", "1b", 0, 0.5, 0.5534], ["Pd", "1c", 0.5, 0, 0.2128], ["Si", "1d", 0.5, 0.5, 0.0599]], "relaxed_in": "r²SCAN", "starting_structure": "a calculated one from the Alexandria database", "slab": {"atoms": 8, "thickness_A": 10.7, "surface_cell": {"a": 3.94, "b": 4.28, "gamma": 90.0}}}, "values": {"mean_surface_energy_J_per_m2": 0.96, "work_function_eV": [2.95, 2.99], "mean_tensile_surface_stress_averaged_over_directions_N_per_m": 1.1, "outer_atoms_move_out_from_slab_middle_A": [{"Y": -0.08}, {"Y": -0.14}]}, "ground_state": {"method": "r²SCAN", "program": "dft", "energy_above_hull_meV_per_atom": 21, "magnetic_order": "none"}, "notes_on_the_results": {"notes": ["Another cut of this face gives 0.98 J/m², as the mean of its two sides."]}, "run_times": {"this_property": ["The learned potential PET-OMat, first guess at the structure, which DFT may not use (8 atoms): 8 s on 4 vCPUs (AMD EPYC).", "The learned potential PET-OMat, screening and relaxations of candidate slabs, 3 runs (at most 112 atoms): from 25 s (1 face) to 2.5 min (13 faces) on 16 vCPUs (Intel Xeon), summing to 3.8 min.", "r²SCAN relaxation in a fixed cell, 5 runs (cell with vacuum): from 12 s (8 atoms, 90 k-points, 4 steps) to 72 s (24 atoms, 40 k-points, 6 steps) on 16 vCPUs, summing to 3.9 min.", "r²SCAN single point, 2 runs (8 atoms, 182 k-points, cell with vacuum): 37 to 44 s each on 4 vCPUs (Intel Xeon).", "r²SCAN single point, 6 runs: from 12 s (8 atoms, 1,274 k-points) to 40 s (24 atoms, 84 k-points, cell with vacuum) on 16 vCPUs (AMD EPYC), summing to 2.6 min.", "Together these used 2.9 vCPU-hours.", "These runs were for 5 cuts of its faces together."]}}